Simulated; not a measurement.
{"formula": "WMo3Se2S6", "space_group": "P3m1", "property": "electric field gradients and quadrupole couplings", "method": {"name": "r²SCAN+rVV10", "program": "dft", "known_error": "In our tests on 74 crystals, 83 quadrupole couplings of various elements lay typically 10% from the measured ones, and within 25% four times in five, though small ones can be far off."}, "notes": ["The gradients are for atoms at rest. Vzz is the tensor's principal value of largest size. A coupling is the size of eQVzz/h, for the isotope's tabulated quadrupole moment Q (Stone, IAEA, INDC(NDS)-0833, 2021). A site's number counts its element's sites in the structure's order.", "Spin–orbit coupling is left out, which can move the gradients at and beside W. In our tests it moved some heavy elements' by next to nothing, and Bi's in Bi₂Se₃ by over half.", "We haven't compared a gradient at W with measurement, so the known error doesn't cover it."], "caution": "The crystal's structure or ground state is in some doubt; see the notes after the results.", "values": {"sites": {"W": {"Vzz_1e21_V_per_m2": -18.4, "asymmetry": 0.0}, "Mo1": {"Vzz_1e21_V_per_m2": -8.14, "asymmetry": 0.0, "isotope": "95Mo", "quadrupole_coupling_size_MHz": 4.33, "highest_NQR_line_MHz": 1.3}, "Mo2": {"Vzz_1e21_V_per_m2": -8.16, "asymmetry": 0.0, "isotope": "95Mo", "quadrupole_coupling_size_MHz": 4.34, "highest_NQR_line_MHz": 1.3}, "Mo3": {"Vzz_1e21_V_per_m2": -5.34, "asymmetry": 0.0, "isotope": "95Mo", "quadrupole_coupling_size_MHz": 2.84, "highest_NQR_line_MHz": 0.853}, "Se1": {"Vzz_1e21_V_per_m2": -9.64, "asymmetry": 0.0}, "Se2": {"Vzz_1e21_V_per_m2": -9.74, "asymmetry": 0.0}, "S1": {"Vzz_1e21_V_per_m2": -5.69, "asymmetry": 0.0, "Vzz_axis": "along c", "isotope": "33S", "quadrupole_coupling_size_MHz": 9.56, "highest_NQR_line_MHz": 4.78}, "S2": {"Vzz_1e21_V_per_m2": -5.67, "asymmetry": 0.0, "Vzz_axis": "along c", "isotope": "33S", "quadrupole_coupling_size_MHz": 9.51, "highest_NQR_line_MHz": 4.75}, "S3": {"Vzz_1e21_V_per_m2": -5.0, "asymmetry": 0.0, "Vzz_axis": "along c", "isotope": "33S", "quadrupole_coupling_size_MHz": 8.38, "highest_NQR_line_MHz": 4.19}, "S4": {"Vzz_1e21_V_per_m2": -5.66, "asymmetry": 0.0, "Vzz_axis": "along c", "isotope": "33S", "quadrupole_coupling_size_MHz": 9.51, "highest_NQR_line_MHz": 4.75}, "S5": {"Vzz_1e21_V_per_m2": -5.6, "asymmetry": 0.0, "Vzz_axis": "along c", "isotope": "33S", "quadrupole_coupling_size_MHz": 9.39, "highest_NQR_line_MHz": 4.7}, "S6": {"Vzz_1e21_V_per_m2": -4.94, "asymmetry": 0.0, "Vzz_axis": "along c", "isotope": "33S", "quadrupole_coupling_size_MHz": 8.29, "highest_NQR_line_MHz": 4.15}}}, "structure": {"cell": {"a": 3.203, "c": 25.244}, "sites": [["W", "1a", 0, 0, 0], ["Mo", "1a", 0, 0, 0.4912], ["Mo", "1b", "1/3", "2/3", 0.2458], ["Mo", "1b", "1/3", "2/3", 0.7452], ["Se", "1a", 0, 0, 0.6781], ["Se", "1a", 0, 0, 0.8123], ["S", "1a", 0, 0, 0.1846], ["S", "1a", 0, 0, 0.3071], ["S", "1b", "1/3", "2/3", 0.0615], ["S", "1b", "1/3", "2/3", 0.4299], ["S", "1b", "1/3", "2/3", 0.5524], ["S", "1b", "1/3", "2/3", 0.9385]], "relaxed_in": "r²SCAN+rVV10", "starting_structure": "a calculated one from the Alexandria database"}, "ground_state": {"method": "r²SCAN+rVV10", "program": "dft", "energy_above_hull_meV_per_atom": 10, "magnetic_order": "none"}, "notes_on_the_results": {"notes": ["By Löwdin's projections, S1's p orbital along the axis of Vzz holds 1.55 electrons, and the two across it 1.39 each on average; S2's p orbital along the axis of Vzz holds 1.55 electrons, and the two across it 1.39 each on average; S4's p orbital along the axis of Vzz holds 1.55 electrons, and the two across it 1.39 each on average. These counts move charge from anions to cations, so they compare only between sites with like neighbours, and to about 0.03 electron. In our tests an imbalance of under 0.2 electron followed the gradient poorly.", "The remaining notes are on the crystal's structure and ground state.", "At its size, the gap in r²SCAN+rVV10 is typically 20 to 40% too narrow, by our tests, and can be under half the real one."]}, "run_times": {"this_property": ["r²SCAN+rVV10 single point with electric field gradients (12 atoms, 225 k-points): 28 s on 4 vCPUs (AMD EPYC).", "r²SCAN+rVV10 single point (12 atoms, 225 k-points): 35 s on 4 vCPUs (AMD EPYC).", "Together these used 4.2 vCPU-minutes."]}}